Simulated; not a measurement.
{"formula": "NbSe2", "space_group": "P6_3/mmc", "property": "phonon-limited electrical resistivity", "method": {"name": "An attempt at harmonic phonons and their coupling to each spin's electrons by linear response in PBEsol, without spin–orbit coupling", "program": "dft", "known_error": "It leaves out magnons and disorder of the spins, and in our tests it gave 0.24 to 0.79 times the measured resistivities of seven magnets that are ordered at 300 K, and Fe's current a polarisation of 21%, against 77% measured in a film (arXiv:2412.20531)."}, "notes": ["It's in PBEsol since the DFT code's linear response in r²SCAN doesn't take magnets.", "The remaining notes are on the crystal's structure and ground state.", "r²SCAN+rVV10 can give a metal moments that are too large, or that the real one lacks, and can choose the wrong order."], "caution": "The crystal's structure or ground state is in some doubt; see the notes after the results.", "structure": {"cell": {"a": 3.475, "c": 12.811}, "sites": [["Nb", "2b", 0, 0, 0.25], ["Se", "4f", "1/3", "2/3", 0.12]], "relaxed_in": "r²SCAN+rVV10", "starting_structure": "a measured one from the Crystallography Open Database"}, "values": {"resistivity_300K_microohm_cm": null}, "ground_state": {"method": "r²SCAN+rVV10", "program": "dft", "energy_above_hull_meV_per_atom": 0, "magnetic_order": "ferromagnetic", "kind_of_order_is_decided_in_this_method": false}, "notes_on_the_results": {"notes": ["No value is given. PBEsol loses its moments, so the response would be of another state than the ground state's. Either state may be the real one.", "The remaining notes are on the crystal's structure and ground state.", "The magnetic order is undecided, since the lowest states are too close to rank with confidence.", "The gap depends on the order: in r²SCAN+rVV10 and on the same k-points, another state, with opposed spins and no net moment, has a gap of 0.22 eV."]}, "run_times": {"this_property": ["PBEsol single point (6 atoms, 98 k-points, spin-polarised): 6 s on 4 vCPUs (AMD EPYC).", "PBEsol relaxation (6 atoms, 363 k-points, spin-polarised, 8 steps): 25 s on 4 vCPUs (AMD EPYC).", "PBEsol relaxation (6 atoms, 900 k-points, spin-polarised, 6 steps): 16 s on 16 vCPUs (AMD EPYC).", "Together these used 6.3 vCPU-minutes."]}}